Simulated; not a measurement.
{"formula": "TiPdAu4", "space_group": "C2/m", "property": "orbital make-up of the electronic states", "method": {"name": "r²SCAN, with Löwdin's projections of the states", "program": "our DFT code", "known_error": "In our tests on 61 crystals, our DFT code and VASP agreed within 0.05 eV on a centre and 1 point on a share nine times in ten, but another choice of orbitals often changes a share by 10 to 60% of itself, and typically moves a centre by 0.1 eV, or by 0.3 for an early metal's d and 0.7 for a metal's p."}, "notes": ["Our DFT code projects the states on free atoms' orbitals, made orthogonal by Löwdin's method, and our own script averages over energy, so counts and shares are approximate.", "A shell's centre is the mean energy of the middle 80% of its filled states, over all its element's atoms, and its marks are the means around their 10% and 90% points. Its count includes its share of the bonds, so a formally empty shell has one too.", "Energies are from the Fermi level, and states are counted down to −12 eV, or −17 for Ti 3d. A shell may have gaps between its marks, so its centre is a mean and needn't be a level. Weight in a distant band can pull a mark far out, and the centre too.", "Densities of states are of both spins, and are converged to about 5%, except beside narrow peaks and in dips. Those at the Fermi level are averaged over about 0.1 eV, so beside a steep edge they take in its tail.", "The rest of the states lies in shells that aren't named, such as most elements' outer s, or in no orbital, as between the atoms. Most metals' empty p shells aren't projected on, so their neighbours' counts and shares take in part of that weight.", "These states are calculated without spin–orbit coupling, which would split Au 5d."], "structure": {"cell": {"a": 4.977, "b": 8.609, "c": 4.977, "beta": 111.18}, "sites": [["Ti", "2a", 0, 0, 0], ["Pd", "2d", 0, 0.5, 0.5], ["Au", "4g", 0, 0.3345, 0], ["Au", "4h", 0, 0.1614, 0.5]], "relaxed_in": "r²SCAN", "starting_structure": "a calculated one from the Alexandria database"}, "values": {"filled_shells": {"Ti 3d": {"electrons_per_atom": 2.8, "centre_eV": -2.18, "lower_mark_eV": -6.0, "upper_mark_eV": -0.2}, "Pd 4d": {"electrons_per_atom": 9.4, "centre_eV": -2.68, "lower_mark_eV": -5.3, "upper_mark_eV": -1.2}, "Au 5d": {"electrons_per_atom": 9.7, "centre_eV": -4.8, "lower_mark_eV": -6.6, "upper_mark_eV": -2.7}}, "states_at_the_fermi_level_per_eV_per_atom": 0.44, "mean_states_per_eV_per_atom_in_ranges_from_the_fermi_level": {"−1.5 to 0 eV": 0.59, "−0.3 to 0 eV": 0.59, "0 to 0.3 eV": 0.37, "0 to 1.5 eV": 0.84}, "shares_at_the_fermi_level_percent": {"Ti 3d": 53, "Pd 4d": 11, "Au 5d": 11, "the rest": 25}, "states_at_the_fermi_level_per_eV_per_atom_of_its_element": {"Ti 3d": 1.39, "Pd 4d": 0.3, "Au 5d": 0.073}}, "ground_state": {"method": "r²SCAN", "program": "our DFT code", "energy_above_hull_meV_per_atom": 44, "magnetic_order": "none"}, "notes_on_the_results": {"notes": ["Within 1.5 eV of the Fermi level the density of states, per eV and atom and averaged over about 0.1 eV, is highest (1.62) at +1.10 eV. It stays above half of that from +0.93 to +1.33 eV. Within 1.5 eV of the Fermi level it is lowest (0.36) at +0.15 eV."]}, "run_times": {"this_property": ["Our DFT code, r²SCAN single point with density of states (6 atoms, 648 k-points, 3,584-point k-mesh for the density of states): 28 s on 16 vCPUs (AMD EPYC)."]}}